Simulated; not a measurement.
{"formula": "C10H8Cl3N3OS", "space_group": "P-1", "property": "electric field gradients and quadrupole couplings", "method": {"name": "r²SCAN+rVV10", "program": "dft", "known_error": "In our tests on 74 crystals, 83 quadrupole couplings of various elements lay typically 10% from the measured ones, and within 25% four times in five, though small ones can be far off."}, "notes": ["The gradients are for atoms at rest. Vzz is the tensor's principal value of largest size. A coupling is the size of eQVzz/h, for the isotope's tabulated quadrupole moment Q (Stone, IAEA, INDC(NDS)-0833, 2021). A site's number counts its element's sites in the structure's order.", "Our tests had no ²H, and no ¹⁴N in a molecule. Where water or a CH₃, NH₃ or NH₄ group turns, a measured coupling is an average, and can be far smaller."], "caution": "Some of these results are doubtful; see the notes after them.", "structure": {"cell": {"a": 7.221, "b": 8.501, "c": 9.905, "alpha": 97.64, "beta": 93.18, "gamma": 99.38}, "sites": [["C", "2i", 0.0015, 0.3352, 0.1712], ["C", "2i", 0.0641, 0.7404, 0.9746], ["C", "2i", 0.245, 0.2768, 0.9633], ["C", "2i", 0.2503, 0.3099, 0.3391], ["C", "2i", 0.3203, 0.3545, 0.1066], ["C", "2i", 0.3308, 0.8754, 0.5898], ["C", "2i", 0.345, 0.7861, 0.4645], ["C", "2i", 0.4107, 0.2451, 0.3801], ["C", "2i", 0.48, 0.8572, 0.6843], ["C", "2i", 0.4927, 0.2867, 0.5229], ["H", "2i", 0.0066, 0.4657, 0.1812], ["H", "2i", 0.0828, 0.8726, 0.9837], ["H", "2i", 0.0958, 0.7137, 0.7586], ["H", "2i", 0.1986, 0.7067, 1.0043], ["H", "2i", 0.2355, 0.1457, 0.9542], ["H", "2i", 0.3367, 0.3215, 0.8877], ["H", "2i", 0.332, 0.4861, 0.1146], ["H", "2i", 0.4593, 0.3279, 0.1318], ["O", "2i", 0.0644, 0.3147, 0.9312], ["N", "2i", 0.152, 0.3822, 0.4314], ["N", "2i", 0.188, 0.2977, 0.2044], ["N", "2i", 0.4188, 0.368, 0.6227], ["S", "2i", 0.2201, 0.4201, 0.591], ["Cl", "2i", 0.166, 0.992, 0.628], ["Cl", "2i", 0.2004, 0.7704, 0.3206], ["Cl", "2i", 0.4883, 0.0379, 0.1547]], "relaxed_in": "r²SCAN+rVV10", "starting_structure": "a measured one from the Crystallography Open Database"}, "values": {"sites": {"C1": {"Vzz_1e21_V_per_m2": 2.97, "asymmetry": 0.25}, "C2": {"Vzz_1e21_V_per_m2": 3.57, "asymmetry": 0.2}, "C3": {"Vzz_1e21_V_per_m2": 3.64, "asymmetry": 0.28}, "C4": {"Vzz_1e21_V_per_m2": 2.14, "asymmetry": 0.69}, "C5": {"Vzz_1e21_V_per_m2": 3.1, "asymmetry": 0.17}, "C6": {"Vzz_1e21_V_per_m2": 2.47, "asymmetry": 0.92}, "C7": {"Vzz_1e21_V_per_m2": 2.83, "asymmetry": 0.34}, "C8": {"Vzz_1e21_V_per_m2": 0.64, "asymmetry": 0.38}, "C9": {"Vzz_1e21_V_per_m2": 2.94, "asymmetry": 0.37}, "C10": {"Vzz_1e21_V_per_m2": -1.31, "asymmetry": 0.92}, "H1": {"Vzz_1e21_V_per_m2": 2.58, "asymmetry": 0.06, "isotope": "2H", "quadrupole_coupling_size_MHz": 0.178, "highest_NQR_line_MHz": 0.137}, "H2": {"Vzz_1e21_V_per_m2": 2.6, "asymmetry": 0.07, "isotope": "2H", "quadrupole_coupling_size_MHz": 0.18, "highest_NQR_line_MHz": 0.138}, "H3": {"Vzz_1e21_V_per_m2": 2.76, "asymmetry": 0.06, "isotope": "2H", "quadrupole_coupling_size_MHz": 0.191, "highest_NQR_line_MHz": 0.146}, "H4": {"Vzz_1e21_V_per_m2": 2.73, "asymmetry": 0.07, "isotope": "2H", "quadrupole_coupling_size_MHz": 0.189, "highest_NQR_line_MHz": 0.145}, "H5": {"Vzz_1e21_V_per_m2": 2.62, "asymmetry": 0.07, "isotope": "2H", "quadrupole_coupling_size_MHz": 0.181, "highest_NQR_line_MHz": 0.139}, "H6": {"Vzz_1e21_V_per_m2": 2.67, "asymmetry": 0.07, "isotope": "2H", "quadrupole_coupling_size_MHz": 0.185, "highest_NQR_line_MHz": 0.142}, "H7": {"Vzz_1e21_V_per_m2": 2.59, "asymmetry": 0.07, "isotope": "2H", "quadrupole_coupling_size_MHz": 0.179, "highest_NQR_line_MHz": 0.137}, "H8": {"Vzz_1e21_V_per_m2": 2.79, "asymmetry": 0.07, "isotope": "2H", "quadrupole_coupling_size_MHz": 0.193, "highest_NQR_line_MHz": 0.148}, "O": {"Vzz_1e21_V_per_m2": -18.9, "asymmetry": 0.86, "isotope": "17O", "quadrupole_coupling_size_MHz": 11.7, "highest_NQR_line_MHz": 3.17}, "N1": {"Vzz_1e21_V_per_m2": -6.5, "asymmetry": 0.71, "isotope": "14N", "quadrupole_coupling_size_MHz": 3.21, "highest_NQR_line_MHz": 2.98}, "N2": {"Vzz_1e21_V_per_m2": -10.0, "asymmetry": 0.1, "isotope": "14N", "quadrupole_coupling_size_MHz": 4.96, "highest_NQR_line_MHz": 3.84}, "N3": {"Vzz_1e21_V_per_m2": -7.84, "asymmetry": 0.13, "isotope": "14N", "quadrupole_coupling_size_MHz": 3.87, "highest_NQR_line_MHz": 3.03}, "S": {"Vzz_1e21_V_per_m2": 20.6, "asymmetry": 0.26, "isotope": "33S", "quadrupole_coupling_size_MHz": 34.5, "highest_NQR_line_MHz": 17.5}, "Cl1": {"Vzz_1e21_V_per_m2": 36.1, "asymmetry": 0.19, "Vzz_axis": "towards a neighbouring C", "isotope": "35Cl", "quadrupole_coupling_size_MHz": 71.3, "highest_NQR_line_MHz": 35.9}, "Cl2": {"Vzz_1e21_V_per_m2": 36.5, "asymmetry": 0.07, "Vzz_axis": "towards a neighbouring C", "isotope": "35Cl", "quadrupole_coupling_size_MHz": 72.2, "highest_NQR_line_MHz": 36.1}, "Cl3": {"Vzz_1e21_V_per_m2": 36.0, "asymmetry": 0.14, "Vzz_axis": "towards a neighbouring C", "isotope": "35Cl", "quadrupole_coupling_size_MHz": 71.0, "highest_NQR_line_MHz": 35.6}}}, "ground_state": {"method": "r²SCAN+rVV10", "program": "dft", "energy_above_hull_meV_per_atom": 373, "magnetic_order": "none"}, "notes_on_the_results": {"notes": ["By Löwdin's projections, Cl1's p orbital along the axis of Vzz holds 1.25 electrons, and the two across it 1.92 each on average; Cl2's p orbital along the axis of Vzz holds 1.24 electrons, and the two across it 1.92 each on average; Cl3's p orbital along the axis of Vzz holds 1.26 electrons, and the two across it 1.92 each on average. These counts move charge from anions to cations, so they compare only between sites with like neighbours, and to about 0.03 electron. In our tests such counts followed large changes of a gradient, but not always those of about 10%.", "Where the asymmetry is near 1, Vzz's sign and axis say little.", "The remaining notes are on the crystal's structure and ground state.", "Its volume ends 6% smaller than in the measured structure from which it began. The calculation leaves out thermal and zero-point expansion.", "In our tests on crystals of molecules, so narrow a gap in r²SCAN+rVV10 was typically 25 to 40% narrower than HSE06's, which may itself be too narrow."]}, "run_times": {"this_property": ["r²SCAN+rVV10 single point with electric field gradients (52 atoms, 72 k-points): 26 s on 16 vCPUs (Intel Xeon).", "r²SCAN+rVV10 single point (52 atoms, 72 k-points): 36 s on 16 vCPUs (AMD EPYC).", "Together these used 17 vCPU-minutes."]}}